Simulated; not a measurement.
{"formula": "La2NSeF", "space_group": "C2/m", "property": "refractive index and optical absorption", "method": {"name": "r²SCAN by independent particles, moved to HSE06's gap, without excitons, local fields, phonons or spin–orbit coupling", "program": "dft", "known_error": "In our tests on 54 crystals with direct gaps over 1.2 eV, it missed the refractive index measured below the gap by 3% on average, while Abbe numbers were about a quarter too high, and absorption near the edge was often only half the measured."}, "notes": ["r²SCAN misplaces the f levels of La, so the transitions from or to them are unreliable.", "The onsets share the error of HSE06's gap. In our tests on 150 semiconductors to which it gave 1 to 4 eV, HSE06 missed the measured gap by 0.3 eV on average, and was up to about 1 eV too narrow in ionic ones.", "Coordinates of k are in the reciprocal axes of the conventional cell.", "The remaining notes are on the crystal's structure and ground state.", "The gap in r²SCAN is typically 20 to 30% too narrow, by our tests."], "values": {"refractive_index_at_long_wavelengths": 2.34, "electronic_permittivity": 5.49, "refractive_index_at_589_nm": 2.47, "refractive_index_at_589_nm_by_polarisation": {"at 15° from a": 2.4, "at 51° from c": 2.49, "along b": 2.53}, "birefringence_at_long_wavelengths": 0.105, "birefringence_at_589_nm": 0.132, "abbe_number": 13, "onset_of_direct_absorption_at_1_per_μm_eV": 3.31, "onset_above_band_gap_eV": 0.29, "onset_of_direct_absorption_at_10_per_μm_eV": 3.73, "direct_absorption_at_589_nm_per_μm": 0, "efficiency_of_an_ideal_solar_cell_0.5_μm_thick_by_direct_absorption_percent": 1.9}, "structure": {"cell": {"a": 13.559, "b": 4.073, "c": 9.865, "beta": 125.72}, "sites": [["La", "4i", 0.0628, 0, 0.3286], ["La", "4i", 0.3414, 0, 0.9184], ["N", "4i", 0.4609, 0, 0.8178], ["Se", "4i", 0.3163, 0, 0.3645], ["F", "4i", 0.1541, 0, 0.9294]], "relaxed_in": "r²SCAN", "starting_structure": "a calculated one from the Alexandria database"}, "ground_state": {"method": "r²SCAN", "program": "dft", "energy_above_hull_meV_per_atom": 16, "magnetic_order": "none"}, "notes_on_the_results": {"notes": ["Every transition is moved up by 0.62 eV, which makes the least direct gap 3.29 eV, as in HSE06. The band gap in HSE06 is 3.02 eV, and without phonons nothing is absorbed between the two.", "The transition across r²SCAN's least direct gap, at a point near k = (0, 0.12, 0), is weak: its Kane energy 2|p|²/m is 0.09 eV, as a mean over polarisations. The first transition at that point whose mean Kane energy is 1 eV or more lies 1.45 eV higher.", "Some polarisation reaches 1 per μm at 3.29 eV, and at 3.40 eV all of them do, a spread of 0.11 eV. The first polarisation lies nearly perpendicular to the bc plane and the last along c, 87° apart.", "Up to 10 eV, the mean ε₂, smoothed by 0.1 eV, has a peak of 8.1 at 5.4 eV.", "Sunlight (AM1.5G) offers 1.8 mA/cm² above the band gap of 3.02 eV, of which a film 500 nm thick on a mirror, with no reflection at its front, absorbs 0.8 by direct transitions. With only the radiative loss of a perfect absorber with that gap, a film's efficiency would be 1.9%."]}, "run_times": {"this_property": ["HSE06 single point with band energies (10 atoms, 54 k-points, bands at 9 k-points): 31 s on 16 vCPUs (AMD EPYC).", "r²SCAN single point with independent-particle optics, 2 runs (10 atoms, 81 k-points): 22 s (1 k-point for the optics, 68 empty bands) and 8.2 min (90 empty bands, k·p interpolation between the k-points) on 4 vCPUs (AMD EPYC).", "Together these used 42 vCPU-minutes."]}}